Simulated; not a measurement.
{"formula": "Ba5Sn3", "space_group": "I4/mcm", "property": "optical response and colour of a metal", "method": {"name": "r²SCAN", "program": "dft", "known_error": "In our tests on 21 metals, its reflectance near 633 nm missed the measured one by 4 percentage points in the median, but by 19 to 28 in copper, TiN and AuAl₂, and in an earlier test by 38 in VN."}, "notes": ["The spectrum is that of independent particles, without local fields or spin–orbit coupling. The free electrons' damping isn't calculated, but taken as 0.1 eV. The transitions between bands are smeared by 0.1 eV, and their lifetimes, which would smooth peaks and dips, are left out.", "A reflectance is a flat surface's at normal incidence, and the colour is that of its mirror reflection in daylight. They and ε are means over polarisations. The film is free-standing and has that mean ε, and the sunlight is AM1.5G. The sphere is far smaller than the wavelength, and a value for a range is a mean over photon energy."], "caution": "Some of these results are doubtful; see the notes after them.", "values": {"unscreened_plasma_energy_of_free_electrons_eV": null, "polarisation_of_plasmon_and_onset": "none, as they are those of the mean ε", "lowest_plasmon_eV": null, "interband_onset_eV": null, "reflectance_percent": {"450 nm": 38, "550 nm": 45, "633 nm": 46, "650 nm": 46}, "permittivity_at_633_nm": {"ε1": 5.0, "ε2": 16}, "interband_ε2": {"0.5 eV": 6.4, "0.75 eV": 9.6, "1 eV": 12, "1.25 eV": 11, "1.5 eV": 14, "2 eV": 16, "3 eV": 9.0, "5 eV": 4.7}, "colour_CIELAB": {"L*": 73, "a*": 1, "b*": 8, "C*": 8}, "sunlight_absorbed_by_an_opaque_piece_percent": 58, "daylight_through_a_10_nm_film_percent": 34, "width_of_hyperbolic_range_eV": 0.0, "absorption_of_a_small_sphere_in_water_um2_per_um3": {"400 to 700 nm": 19, "700 to 1350 nm": 4.4}, "mean_interband_ε2_from_800_to_2500_nm": 11}, "structure": {"cell": {"a": 9.07, "c": 17.177}, "sites": [["Ba", "4c", 0, 0, 0], ["Ba", "16l", 0.1806, 0.6806, 0.1412], ["Sn", "4a", 0, 0, 0.25], ["Sn", "8h", 0.3857, 0.8857, 0]], "relaxed_in": "r²SCAN", "starting_structure": "a calculated one from the Materials Project"}, "ground_state": {"method": "r²SCAN", "program": "dft", "energy_above_hull_meV_per_atom": 16, "magnetic_order": "none"}, "notes_on_the_results": {"notes": ["In this method it is a semimetal, whose few free carriers depend on how the Fermi level is smeared. Their plasma energy comes out about 0.9 eV (1.0 across c and 0.6 along c), which is too rough to count as a value, and the plasmon gets none either.", "Up to 8 eV, the mean ε₂ of the transitions between bands has a local peak of 17 at 1.9 eV. It is already over 1 at 0.3 eV, the lowest energy that is looked at, so no onset is given.", "At 633 nm, depending on the polarisation, it reflects 47% across c and 45% along c, a contrast of 3 points by the unrounded values.", "The absorption of a small sphere of it in water has no strong, clear peak between 0.5 and 5 eV, but rises to 107 μm² per μm³ by 5 eV. The sphere's plasmon needs ε₁ near −3.5 and a small ε₂.", "From 3.11 eV to 3.35 eV, ε₁ is negative for one polarisation and positive for another, and that is the widest of several such stretches. But to count as hyperbolic it has to be larger in size than ε₂ in both, and no such range is 0.05 eV wide. Within that stretch it comes nearest at 3.28 eV, where ε is 1.0 + 8.0i across c and −0.25 + 7.9i along c."]}, "run_times": {"this_property": ["r²SCAN single point with independent-particle optics (16 atoms, 5×5×5 k-mesh, 232 empty bands): 39 min on 16 vCPUs (AMD EPYC)."]}}